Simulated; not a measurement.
{"formula": "CaCuSF", "space_group": "P4/nmm", "property": "refractive index and optical absorption", "method": {"name": "r²SCAN by independent particles, moved to HSE06's gap, without excitons, local fields, phonons or spin–orbit coupling", "program": "dft", "known_error": "In our tests on 54 crystals with direct gaps over 1.2 eV, it missed the refractive index measured below the gap by 3% on average, while Abbe numbers were about a quarter too high, and absorption near the edge was often only half the measured."}, "notes": ["The onsets share the error of HSE06's gap. In our tests on 80 compounds of Cu or Ag, HSE06 missed the measured gap by 0.35 eV on average, and was usually too narrow.", "The remaining notes are on the crystal's structure and ground state.", "r²SCAN puts Cu's and Ag's filled d levels too high, so such a compound's gap is typically 0.6 to 1.1 eV too narrow, and can close."], "values": {"refractive_index_at_long_wavelengths": 2.26, "electronic_permittivity": 5.12, "refractive_index_at_589_nm": 2.37, "refractive_index_at_589_nm_by_polarisation": {"across c": 2.41, "along c": 2.29}, "birefringence_at_long_wavelengths": 0.096, "birefringence_at_589_nm": 0.13, "abbe_number": 14, "onset_of_direct_absorption_at_1_per_μm_eV": 2.95, "onset_above_band_gap_eV": 0.05, "onset_of_direct_absorption_at_10_per_μm_eV": 3.81, "direct_absorption_at_589_nm_per_μm": 0, "efficiency_of_an_ideal_solar_cell_0.5_μm_thick_by_direct_absorption_percent": 4.9}, "structure": {"origin_choice": 2, "cell": {"a": 3.784, "c": 8.382}, "sites": [["Ca", "2c", 0.25, 0.25, 0.3402], ["Cu", "2a", 0.75, 0.25, 0], ["S", "2c", 0.25, 0.25, 0.8247], ["F", "2b", 0.75, 0.25, 0.5]], "relaxed_in": "r²SCAN", "starting_structure": "a calculated one, made by putting other elements into a structure from the Materials Project or the Crystallography Open Database and relaxing it with the learned potential PET-OMat"}, "ground_state": {"method": "r²SCAN", "program": "dft", "energy_above_hull_meV_per_atom": 3, "magnetic_order": "none"}, "notes_on_the_results": {"notes": ["Every transition is moved up by 0.81 eV, which makes the least direct gap 2.90 eV, as in HSE06. That is also its band gap.", "The transition across r²SCAN's least direct gap, at Γ, is allowed: its Kane energy 2|p|²/m is 1.50 eV, as a mean over polarisations (2.2 across c and 0.00 along c). That is summed over the 2 transitions within about 0.03 eV of the lowest.", "Some polarisation reaches 1 per μm at 2.92 eV, and at 3.86 eV all of them do, a spread of 0.93 eV. By axis, it is first reached at 2.92 eV across c and 3.86 eV along c.", "Up to 10 eV, the mean ε₂, smoothed, has peaks of 7.3 at 5.0 eV, 6.6 at 5.9 eV, 9.6 at 8.1 eV and 6.8 at 9.6 eV.", "Sunlight (AM1.5G) offers 2.5 mA/cm² above the band gap of 2.90 eV, of which a film 500 nm thick on a mirror, with no reflection at its front, absorbs 2.1. With only the radiative loss of a perfect absorber with that gap, a film's efficiency would be 4.9%."]}, "run_times": {"this_property": ["HSE06 single point (8 atoms, 72 k-points): 9 s on 16 vCPUs (AMD EPYC).", "r²SCAN single point with independent-particle optics, 2 runs (8 atoms, 128 k-points): 11 s (1 k-point for the optics, 23 empty bands) and 72 s (36 empty bands) on 4 vCPUs (AMD EPYC).", "Together these used 7.9 vCPU-minutes."]}}